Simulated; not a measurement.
{"material": "amorphous Al₈₅Si₁₅ oxide", "family": "optical oxide films and glasses", "design": {"base": "Al", "second": "Si", "second_percent": 15, "third": null, "third_percent": 0, "fourth": null, "fourth_percent": 0}, "nominal_atomic_percent": {"Al": 33.01, "O": 61.17, "Si": 5.83}, "method": "One cell of this glass, which learned potentials quenched from the melt and DFT then relaxed. One cell's values scatter about the glass's. Springs kept the hot anions from pairing. So fast a quench leaves more disorder than a real glass has, and the composition may really crystallise or unmix. VASP then calculated the cells in r²SCAN+rVV10 at one k-point, without spin. A cell counts as relaxed if no force is over 0.15 eV/Å. A learned potential proposes how the ions follow a strain or a field, and directions in which it slides are pinned. That can leave one cell's modulus a fifth too high. The moduli are Voigt's averages, an upper bound. Neighbours are counted within 1.32 times the cation's usual distance to its three nearest anions, and their means are over the cations. The mean bond length averages each kind of bond's median. The formation energy is from the elements' crystals and molecules, whose runs had their own cutoff and k-meshes, with no correction. The electrons' responses are plain r²SCAN's. The spectrum is of independent electrons on a finer mesh, with the empty bands raised by HSE06's shift. Tauc's line is fitted where α is 30,000 to 200,000 per cm, and no gap is given where it ends well below the cells' lowest transitions. The index is at 633 nm, from ε∞ in a finite field, with that spectrum's dispersion.", "check_against_measurements": {"summary": "Against measurements on dense films and bulk glasses of oxides and oxynitrides, this method's mean error, and its root-mean-square error in a change, were: density 1% low and 5% (45 cases); Young's modulus 18% low and 21% (29 cases); index 1% high and 3% (34 cases); dielectric constant κ 3% low and 37% (76 cases); Tauc gap 13% low and 23% (31 cases, and 1 with no value). Over amorphous materials of all sorts, they were 1% high and 2% for 50 bond lengths, and 1% high and 13% for 53 coordination numbers. No formation energy or thermal conductivity was compared.", "properties": {"density": {"bar": "met", "least_change_taken_as_resolved": "12%"}, "Young's modulus": {"bar": "missed, with an error in a change of 21% (23% among films), against a bar of 11% and 64% for predicting no change", "least_change_taken_as_resolved": "26%"}, "refractive index": {"bar": "missed, with an error in a change of 4.1% among films, against a bar of 3.5% and 19% for predicting no change", "least_change_taken_as_resolved": "7%"}, "dielectric constant κ": {"bar": "missed, with an error in a change of 37% (45% among films), against a bar of 15% and 90% for predicting no change", "least_change_taken_as_resolved": "57%"}, "Tauc gap": {"bar": "missed, with an error in a change of 23%, against a bar of 9% and 39% for predicting no change", "least_change_taken_as_resolved": "26%"}, "mean bond length": {"bar": "missed, with an error in a change of 2.7% among films, against a bar of 2% and 22% for predicting no change", "least_change_taken_as_resolved": "4%"}, "mean coordination number": {"bar": "missed, with an error in a change of 13% (15% among films), against a bar of 10% and 69% for predicting no change", "least_change_taken_as_resolved": "17%"}}}, "atoms_in_the_cell": {"Al": 34, "O": 63, "Si": 6}, "density_g_per_cm3": 3.245, "youngs_modulus_gpa": 169.665, "mean_coordination": 4.775, "mean_bond_length_angstrom": 1.812, "formation_energy_ev_per_atom": -3.181, "static_dielectric_constant": 8.486, "refractive_index": 1.679, "tauc_gap_ev": 5.819, "bulk_modulus_gpa": 130.005, "shear_modulus_gpa": 66.147, "electronic_dielectric_constant": 2.779, "hse06_gap_between_levels_at_gamma_ev": 5.408, "failures": [], "structure_from_the_learned_potential": {"cubic_cell_side_angstrom": 10.241, "positions_angstrom": {"Al": [[2.789, 7.942, 7.721], [2.368, 0.599, 1.281], [7.672, 7.992, 2.624], [6.133, 1.516, 0.34], [7.294, 5.853, 0.399], [2.653, 4.677, 8.639], [7.278, 8.706, 9.656], [2.985, 4.603, 3.633], [4.817, 9.882, 3.97], [4.311, 4.124, 0.697], [9.63, 1.119, 4.905], [7.696, 5.038, 3.256], [4.272, 5.65, 6.585], [7.155, 0.524, 2.946], [1.763, 6.567, 0.149], [6.019, 8.512, 7.055], [8.726, 2.951, 1.13], [4.746, 6.552, 9.681], [0.448, 6.438, 2.603], [7.218, 5.935, 7.541], [9.231, 8.28, 6.494], [0.613, 9.189, 9.373], [2.721, 1.844, 8.981], [1.855, 3.221, 6.427], [7.315, 2.529, 5.137], [5.237, 6.696, 4.359], [10.216, 2.103, 9.06], [4.493, 9.44, 9.798], [9.845, 5.245, 9.587], [0.737, 0.012, 6.989], [5.518, 2.858, 2.754], [5.211, 3.0, 7.825], [7.41, 1.234, 7.827], [3.807, 0.12, 6.519]], "O": [[2.317, 9.432, 6.804], [3.196, 5.486, 0.141], [1.891, 4.387, 2.171], [3.745, 6.392, 8.235], [0.659, 0.82, 3.777], [7.924, 4.624, 1.534], [7.658, 7.586, 6.807], [6.741, 6.501, 3.444], [5.327, 7.066, 6.105], [2.455, 6.812, 6.339], [9.118, 2.83, 5.427], [1.109, 0.61, 8.708], [0.685, 4.679, 6.06], [1.239, 1.546, 6.011], [7.25, 1.956, 1.695], [8.232, 5.812, 9.115], [9.606, 9.893, 5.85], [9.094, 1.562, 7.823], [6.734, 3.646, 3.89], [10.033, 2.86, 2.274], [8.231, 4.931, 6.51], [9.516, 3.574, 9.853], [9.227, 1.327, 0.295], [0.173, 6.067, 0.835], [4.191, 5.33, 4.775], [8.513, 9.815, 2.216], [7.946, 1.08, 4.368], [5.259, 9.641, 5.752], [9.272, 7.358, 2.894], [6.179, 7.395, 8.846], [4.365, 9.005, 8.076], [5.665, 5.245, 0.193], [4.91, 2.468, 1.097], [7.282, 7.546, 0.91], [3.402, 9.725, 2.224], [6.395, 9.171, 3.234], [3.398, 0.524, 10.053], [3.315, 0.535, 4.742], [10.111, 7.076, 5.631], [9.252, 4.972, 4.014], [6.44, 2.179, 6.585], [7.057, 9.741, 8.053], [2.404, 1.851, 2.594], [1.148, 5.617, 8.851], [0.055, 8.685, 7.812], [2.001, 8.074, 9.398], [1.638, 2.235, 0.391], [6.412, 2.184, 9.014], [4.402, 4.266, 2.531], [0.846, 9.855, 0.955], [1.477, 3.033, 8.229], [5.721, 4.773, 7.463], [2.396, 3.132, 4.644], [4.3, 7.933, 0.603], [9.082, 9.084, 10.014], [5.511, 1.244, 3.453], [3.858, 3.382, 9.256], [4.203, 7.827, 3.475], [3.864, 1.619, 7.501], [2.066, 7.327, 1.83], [6.084, 9.981, 0.175], [1.615, 5.97, 3.993], [3.191, 4.264, 6.956]], "Si": [[1.32, 2.941, 1.857], [9.464, 10.133, 0.988], [2.046, 1.487, 4.302], [1.202, 6.266, 5.541], [9.357, 4.44, 5.525], [3.46, 8.121, 2.067]]}}, "structure_relaxed_by_dft": {"cubic_cell_side_angstrom": 10.233, "positions_angstrom": {"Al": [[2.788, 7.929, 7.708], [2.371, 0.599, 1.285], [7.666, 7.996, 2.626], [6.126, 1.516, 0.342], [7.287, 5.85, 0.404], [2.657, 4.679, 8.629], [7.275, 8.698, 9.652], [2.985, 4.604, 3.628], [4.813, 9.885, 3.973], [4.306, 4.123, 0.695], [9.624, 1.116, 4.893], [7.698, 5.039, 3.255], [4.269, 5.639, 6.58], [7.142, 0.532, 2.945], [1.759, 6.559, 0.146], [6.017, 8.5, 7.051], [8.719, 2.947, 1.127], [4.742, 6.546, 9.672], [0.455, 6.462, 2.599], [7.206, 5.929, 7.538], [9.215, 8.273, 6.481], [0.611, 9.176, 9.366], [2.716, 1.839, 8.974], [1.849, 3.219, 6.421], [7.305, 2.527, 5.131], [5.236, 6.682, 4.362], [10.203, 2.099, 9.047], [4.494, 9.433, 9.781], [9.833, 5.245, 9.578], [0.735, 0.004, 6.978], [5.512, 2.868, 2.752], [5.203, 3.001, 7.816], [7.395, 1.232, 7.815], [3.814, 0.106, 6.523]], "O": [[2.314, 9.417, 6.79], [3.195, 5.485, 0.142], [1.9, 4.385, 2.16], [3.74, 6.384, 8.227], [0.663, 0.799, 3.764], [7.919, 4.619, 1.534], [7.647, 7.576, 6.795], [6.742, 6.5, 3.45], [5.316, 7.058, 6.104], [2.458, 6.803, 6.328], [9.114, 2.827, 5.411], [1.108, 0.605, 8.696], [0.69, 4.675, 6.05], [1.233, 1.544, 5.997], [7.242, 1.962, 1.698], [8.221, 5.81, 9.111], [9.599, 9.879, 5.836], [9.079, 1.562, 7.811], [6.735, 3.648, 3.886], [10.023, 2.854, 2.278], [8.223, 4.921, 6.513], [9.508, 3.572, 9.845], [9.221, 1.324, 0.293], [0.168, 6.065, 0.837], [4.19, 5.315, 4.776], [8.494, 9.813, 2.216], [7.937, 1.078, 4.37], [5.263, 9.628, 5.749], [9.274, 7.384, 2.901], [6.17, 7.394, 8.836], [4.356, 8.999, 8.062], [5.661, 5.241, 0.193], [4.903, 2.467, 1.098], [7.277, 7.541, 0.914], [3.405, 9.72, 2.237], [6.381, 9.169, 3.23], [3.397, 0.518, 10.047], [3.319, 0.534, 4.748], [10.098, 7.065, 5.633], [9.252, 4.975, 4.012], [6.426, 2.175, 6.577], [7.048, 9.732, 8.048], [2.405, 1.85, 2.593], [1.147, 5.607, 8.845], [0.047, 8.677, 7.805], [1.999, 8.062, 9.385], [1.632, 2.224, 0.386], [6.401, 2.178, 9.006], [4.401, 4.276, 2.526], [0.852, 9.847, 0.952], [1.469, 3.023, 8.218], [5.715, 4.767, 7.462], [2.395, 3.132, 4.64], [4.292, 7.931, 0.596], [9.077, 9.067, 10.013], [5.505, 1.258, 3.46], [3.851, 3.382, 9.249], [4.2, 7.795, 3.466], [3.862, 1.606, 7.505], [2.057, 7.329, 1.825], [6.081, 9.975, 0.178], [1.617, 5.964, 3.98], [3.191, 4.251, 6.953]], "Si": [[1.32, 2.941, 1.854], [9.458, 10.122, 0.996], [2.046, 1.481, 4.301], [1.2, 6.261, 5.529], [9.349, 4.438, 5.524], [3.46, 8.114, 2.067]]}}, "run_times": ["melt and quench on the learned potential PET-MAD-S 1.6 (with VASP's single points, to correct its pressure), 6 runs (103 atoms): 5,962 to 10,092 s each on 4 vCPUs (AMD EPYC).", "r²SCAN+rVV10 relaxation in VASP, 6 runs (103 atoms): 171 to 419 s each on 16 vCPUs (AMD EPYC, Intel Xeon).", "r²SCAN response to a field in VASP, 4 runs (103 atoms): 480 to 955 s each on 16 vCPUs (AMD EPYC, Intel Xeon).", "r²SCAN+rVV10 force constants in VASP, 4 runs (103 atoms): 347 to 549 s each on 16 vCPUs (AMD EPYC, Intel Xeon).", "r²SCAN+rVV10 elastic constants in VASP, 6 runs (103 atoms): 392 to 1,316 s each on 16 vCPUs (AMD EPYC, Intel Xeon).", "HSE06 levels in VASP, 4 runs (103 atoms): 122 to 162 s each on 16 vCPUs (AMD EPYC).", "r²SCAN optical spectrum in VASP, 4 runs (103 atoms): 324 to 631 s each on 16 vCPUs (AMD EPYC).", "r²SCAN response to a field in VASP (again, by damped steps, as the Born charges had missed their sum rule) (103 atoms): 1,265 s on 16 vCPUs (AMD EPYC)."]}